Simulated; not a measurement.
{"formula": "CaBiRhO6", "space_group": "P-31c", "property": "magnetic moments under pressure", "method": {"name": "r²SCAN, from cells of slightly less and more volume with the shape and atoms relaxed, at 0 K", "program": "dft", "known_error": "In our tests of r²SCAN on three strongly magnetic metals, the net moment's fall with pressure was within 12% of the measured one in two of them, but three times too small in YFe₂, and in 29 crystals whose d ln m/d ln V was 1 or more, another meta-GGA found no magnetic order in half, and typically differed by a factor of two in the rest."}, "notes": ["The values leave out spin–orbit coupling.", "The remaining notes are on the crystal's structure and ground state.", "Without a U, r²SCAN can turn an insulating oxide or halide with moments into a metal.", "The magnetic orders were compared without spin–orbit coupling, which is strong on Rh, and can change which is lowest.", "r²SCAN can give a metal moments that are too large, or that the real one lacks, and can choose the wrong order."], "caution": "The crystal's structure or ground state is in some doubt; see the notes after the results.", "values": {"log_moment_slope_with_log_volume": 0.35, "hydrostatic_bulk_modulus_GPa": 86.6}, "structure": {"cell": {"a": 5.371, "c": 9.822}, "sites": [["Ca", "2b", 0, 0, 0], ["Bi", "2c", "1/3", "2/3", 0.25], ["Rh", "2d", "2/3", "1/3", 0.25], ["O", "12i", 0.0262, 0.3743, 0.6391]], "relaxed_in": "r²SCAN", "starting_structure": "a calculated one from the Alexandria database"}, "ground_state": {"method": "r²SCAN", "program": "dft", "energy_above_hull_meV_per_atom": 73, "magnetic_order": "antiferromagnetic", "kind_of_order_is_decided_in_this_method": false}, "notes_on_the_results": {"notes": ["With 2% less and more volume (steps of 0.02 in ln V), and the shape and atoms relaxed, in the same magnetic order, the pressure changes by +1.81 and −1.66 GPa, which is a bulk modulus of 86.6 GPa. Each 1% of volume changes a by 0.11% and c by 0.78%.", "The integral of the spin density's size, which is 0.23 μB per atom, changes by −0.73% when squeezed and by +0.65% when stretched, so d ln m/d ln V is 0.35.", "The remaining notes are on the crystal's structure and ground state.", "The magnetic order is undecided, since the lowest states are too close to rank with confidence.", "The Rh ions lie on a symmetry axis and, by a rough count from the net moment, may have their d level partly filled. Uniform strains that split it led to no clearly lower state, but no run started from a Jahn–Teller distortion that alternates from ion to ion. So r²SCAN could have missed a gap that needs such a distortion, or an order of the orbitals or charges."]}, "run_times": {"this_property": ["r²SCAN relaxation in a fixed cell, 5 runs (18 atoms, 405 k-points, spin-polarised): from 32 s (1 step) to 60 s (4 steps) on 16 vCPUs (AMD EPYC), summing to 3.9 min."]}}